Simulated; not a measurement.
{"material": "amorphous Si₇₄B₂₁Zr₅ oxide", "nominal_atomic_percent": {"B": 7.25, "O": 65.46, "Si": 25.56, "Zr": 1.73}, "how_its_cells_were_made": "The learned potential PET-MAD-S 1.6 cooled 6 melts of about 101 atoms (starting temperature 4400 to 4500 K) at 120 K/ps, with its pressure corrected to DFT's, to 45% of their starting temperature, and then to 300 K in a few ps. VASP, in r²SCAN+rVV10 without spin, then relaxed each glass's atoms and volume at 0 K. Springs kept the hot anions from pairing. So fast a quench leaves more disorder than a real glass has, and the composition may really crystallise or unmix.", "cell": "Number 6 of 6. One cell's values scatter about the glass's.", "atoms_in_the_cell": {"B": 8, "O": 66, "Si": 26, "Zr": 1}, "structure": {"method": "A learned potential's quench, last relaxed in r²SCAN+rVV10 by our DFT code.", "cubic_cell_side_angstrom": 11.393, "positions_angstrom": {"B": [[6.24, 11.33, 11.37], [9.3, 1.32, 5.27], [6.16, 5.12, 1.06], [6.88, 3.73, 8.11], [4.76, 9.21, 8.5], [7.81, 5.15, 3.89], [4.44, 10.74, 4.78], [3.32, 8.71, 1.99]], "O": [[5.46, 10.64, 5.68], [10.84, 0.65, 8.49], [8.95, 5.44, 3.21], [8.17, 2.06, 5.47], [10.04, 1.41, 4.11], [2.68, 2.24, 9.13], [8.43, 7.93, 11.2], [4.68, 11.22, 3.53], [8.67, 10.4, 1.41], [7.26, 6.09, 4.7], [5.64, 8.15, 5.15], [0.51, 7.2, 7.92], [5.83, 3.78, 7.24], [5.84, 5.84, 2.18], [5.37, 4.06, 0.66], [1.79, 7.06, 10.17], [1.14, 6.4, 5.66], [7.05, 0.86, 10.8], [6.74, 6.82, 9.45], [10.18, 6.57, 1.17], [8.45, 7.28, 7.56], [2.81, 3.07, 0.25], [2.78, 8.09, 6.91], [6.94, 1.34, 3.25], [9.78, 9.69, 7.68], [7.29, 3.89, 3.79], [1.15, 9.44, 9.05], [7.04, 10.09, 3.32], [7.03, 2.65, 8.91], [9.77, 10.23, 3.77], [5.86, 8.98, 7.72], [3.64, 5.34, 10.65], [10.67, 7.67, 10.08], [2.64, 5.7, 8.05], [5.98, 6.35, 6.92], [10.32, 11.22, 10.81], [9.3, 2.08, 10.09], [3.14, 10.34, 5.1], [4.45, 8.43, 9.6], [5.91, 7.85, 0.31], [10.16, 7.91, 5.75], [0.54, 1.97, 10.61], [7.83, 9.31, 6.03], [7.72, 4.8, 8.17], [3.93, 10.25, 8.21], [8.22, 0.33, 8.45], [1.03, 8.89, 4.94], [11.09, 7.0, 3.54], [3.27, 3.0, 6.57], [3.39, 5.06, 1.99], [5.71, 10.29, 10.67], [1.35, 4.39, 9.92], [7.21, 5.56, 0.31], [0.89, 11.25, 4.06], [10.73, 9.07, 0.84], [2.03, 0.57, 7.17], [4.61, 5.88, 4.44], [8.7, 8.05, 2.83], [4.65, 1.36, 7.54], [5.53, 2.39, 5.12], [9.73, 0.44, 6.2], [3.8, 7.59, 2.6], [5.86, 0.04, 1.28], [10.96, 0.19, 1.89], [3.71, 9.13, 0.75], [2.38, 9.48, 2.65]], "Si": [[9.07, 8.53, 6.76], [6.21, 9.29, 6.17], [7.88, 1.48, 9.57], [1.83, 2.89, 10.33], [4.9, 8.93, 11.06], [6.16, 11.38, 2.84], [4.88, 2.66, 6.57], [9.61, 11.31, 7.72], [7.21, 6.34, 7.99], [8.53, 9.65, 2.87], [3.77, 4.34, 0.56], [10.19, 10.6, 0.86], [0.68, 7.93, 9.35], [6.99, 2.45, 4.41], [7.11, 7.03, 10.99], [9.72, 6.77, 2.71], [10.01, 7.79, 0.12], [3.03, 1.73, 7.63], [5.83, 6.56, 5.32], [1.86, 6.78, 7.09], [2.38, 5.64, 9.67], [1.88, 9.98, 4.09], [4.36, 6.09, 2.83], [0.14, 7.51, 5.0], [10.66, 1.19, 10.02], [10.78, 0.1, 3.49]], "Zr": [[2.21, 9.98, 7.44]]}}, "density": {"method": "The volume that VASP's r²SCAN+rVV10 gave after the learned potential's quench.", "known_error": "It was 4% from the measured density (root mean square) in 45 oxide glasses and dense films.", "g_per_cm3": 2.21}, "thermal_conductivity": {"method": "Calculated by the harmonic theory of Allen and Feldman, in r²SCAN+rVV10 without spin, by our plane-wave PAW DFT code. That relaxed the cell's atoms again at its volume, to 0.003 eV/Å, and found its force constants by perturbation theory, at 500 eV and Γ. They were interpolated to 4×4×4 wavevectors, with the long-ranged forces of the Born charges. A mode's diffusivity sums its couplings to the others by the heat flux, and we gave that sum's delta function a Gaussian's standard deviation of 1.6 meV, which is four spacings of the lower half of the modes. The modes have Bose–Einstein statistics, and the structure is frozen at every temperature. Anharmonicity, the long free paths of sound waves, any electrons' heat and a film's interfaces are left out.", "known_error": "It usually reads low, and it failed its check on films. For about 55 bulk oxide glasses at room temperature, it gave a median 0.8 of the measured value, and 0.65 to 1.1 for eight in ten. About a quarter of those were measured as diffusivities, which we multiplied by our own heat capacities. For 19 oxide and nitride films the median was 0.8 too, but that range was 0.5 to 1.6, and it predicted the changes between one laboratory's films no better than assuming none. In–Zn and In–Ga–Zn oxides read 0.45 to 0.75, and no oxide of Hf or Zr could be checked. Other temperatures are nearly unchecked, and the cold values can be much lower still, as Si₃N₄'s was at 100 K.", "at_300_k_w_per_m_k": 0.73, "along_x_y_and_z_at_300_k_w_per_m_k": [0.749, 0.619, 0.821], "by_temperature_w_per_m_k": {"100 K": 0.363, "150 K": 0.5, "200 K": 0.599, "250 K": 0.672, "300 K": 0.73, "400 K": 0.811, "500 K": 0.865, "600 K": 0.902}}, "dielectric_response": {"method": "Perturbation theory in r²SCAN+rVV10 by our DFT code, on a shifted 2×2×2 mesh, with the ions' part from the harmonic modes at Γ. One soft mode can dominate that part in a cell.", "known_error": "These weren't themselves checked against measurements. In 356 oxide cells both constants were a median 2% above those of a method in VASP, whose static constant erred by about 25% against measured oxides. That one was 1.6 to 1.8 times too high for five of nine films with much La or Zr, and only 0.4 to 0.6 of the four highest measured constants, those of Nb₂O₅, SrTa₂O₆, LaLuO₃ and a bismuth borate.", "electronic_dielectric_constant": 2.16, "static_dielectric_constant": 3.83, "mean_born_charges_e": {"B": 2.27, "O": -1.58, "Si": 3.15, "Zr": 3.98}}, "run_times": ["r²SCAN+rVV10 relaxation, perturbation theory with a field and Allen–Feldman sums in our DFT code (101 atoms): 453 s on 16 vCPUs (AMD EPYC)."]}